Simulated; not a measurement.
{"conductor": "WC (WC type)", "boundary": "(10-14) twin boundary", "disorientation_deg": 67, "series": ["The resistance of grain boundaries in WC (WC type): twins by 180° on planes through [1-210]", "The resistance of grain boundaries in WC (WC type): twins by 180° about the boundary's normal", "The resistance of the (10-14) twin boundary in WC type conductors"], "method": "Landauer transmission at zero bias between two semi-infinite perfect crystals, from plane-wave PAW DFT in our DFT code, in r²SCAN, PBEsol, LAK (the meta-GGA of Lebeda, Aschebrock and Kümmel) and PBEsol+SOC (with spin–orbit coupling), all on one structure. The junction's potential comes from a slab of 198 atoms, with about 25 Å or more of each crystal, k-points that span 57 Å or more, Fermi–Dirac occupations at 300 K and no search for lower electronic states. Each crystal's potential comes from a bulk run of its own. The plane waves fade out smoothly around 390 eV in r²SCAN, 390 eV in PBEsol, 570 eV in LAK and 390 eV in PBEsol+SOC. The conductance per area, G, is averaged over the electrons' energies at 300 K, with the atoms at rest, and is summed over 1,719 inequivalent k-points in r²SCAN, which the program refined. With G₁ and G₂ the perfect crystals' ballistic conductances, the specific resistance is 1/G − (1/G₁ + 1/G₂)/2, a formula that takes the arriving electrons' directions to be randomised. 1 fΩ m² is 10⁻¹⁵ Ω m². In r²SCAN, PBEsol, LAK and PBEsol+SOC we left out the program's second self-consistent run, at 300 K and on refined k-points.", "structure_found_by": "The clean boundary is flat, ordered and at 0 K. 1,299 trials on interatomic potentials, ranked by the learned potential PET-MAD, proposed its forms, at the crystal's own composition. r²SCAN relaxed the best in a periodic bicrystal, whose boundaries are about 12 Å apart, and this is the lowest that ended soundly, or the simplest that ties with it. It was then set between two perfect crystals at r²SCAN's lattice, which were held at the offset of that bicrystal's grains, and r²SCAN relaxed the 18 Å between them again, in a slab with about 7 Å or more of each.", "tests": "On 15 ordered grain boundaries in 11 conductors, 25 Å of each crystal in the slab changed the resistance by at most 0.5%. Relaxing a region about 10 Å thicker around each of those boundaries changed its resistance by at most 2%. As a second code, SIESTA with TBtrans repeated 200 of our smaller ordered boundaries in PBEsol, on the same structures and by the same formula. Of those, 95 had a guest, and 183 were drawn at random. It gave no result on 2 more. Our DFT code's whole resistance differed from SIESTA's by a median 1.3%, and by at most 20%.", "lab_check": "We found no usable measurement of the resistance of a boundary or fault in such a compound. On elemental metals' clean boundaries this method missed its lab check, as in earlier studies, since real polycrystals resisted up to several times as much.", "doubts": ["Some of these results are doubtful; see the notes after them."], "results": {"r²SCAN": {"specific_resistance_fOhm_m2": 9.13, "conductance_per_fOhm_m2": 0.07515, "perfect_crystal's_ballistic_conductance_per_fOhm_m2": 0.24, "percent_of_channels_reflected": 68.6, "program's_estimate_of_the_k_sum's_error_in_the_conductance_percent": 0.8}, "PBEsol": {"specific_resistance_fOhm_m2": 8.19, "conductance_per_fOhm_m2": 0.0835, "perfect_crystal's_ballistic_conductance_per_fOhm_m2": 0.264, "percent_of_channels_reflected": 68.4, "program's_estimate_of_the_k_sum's_error_in_the_conductance_percent": 0.8}, "LAK": {"specific_resistance_fOhm_m2": 11.2, "conductance_per_fOhm_m2": 0.06149, "perfect_crystal's_ballistic_conductance_per_fOhm_m2": 0.198, "percent_of_channels_reflected": 68.9, "program's_estimate_of_the_k_sum's_error_in_the_conductance_percent": 0.9}, "PBEsol+SOC": {"specific_resistance_fOhm_m2": 9.17, "conductance_per_fOhm_m2": 0.0752, "perfect_crystal's_ballistic_conductance_per_fOhm_m2": 0.243, "percent_of_channels_reflected": 69.0, "program's_estimate_of_the_k_sum's_error_in_the_conductance_percent": 0.7}}, "range_across_methods_as_percent_of_their_mean": 32.0, "resistivity_that_one_such_boundary_across_a_line_every_10_nm_would_add_uOhm_cm": {"r²SCAN": 91.3, "PBEsol": 81.9, "LAK": 112, "PBEsol+SOC": 91.7}, "copper_calculated_likewise": {"boundary": "Σ5 (210)[001] symmetric tilt boundary", "specific_resistance_fOhm_m2": {"r²SCAN": 0.142, "PBEsol": 0.14, "LAK": 0.146}, "this_boundary's_over_that": {"r²SCAN": 64, "PBEsol": 58, "LAK": 77}}, "the_boundary": {"about": "In r²SCAN, for the clean boundary in the periodic bicrystal. A bond joins unlike atoms within 2.75 Å. An atom is disturbed if its neighbours lie, as a root mean square, over a tenth of the shortest bond from their places in either grain.", "lattice_constants_A": [2.913, 2.913, 2.836], "energy_J_m2": 3.278, "excess_volume_A3_per_A2": 0.12, "repeat's_area_A2": 30.5, "the_boundary's_plane_is": "no mirror or glide plane", "disturbed_atoms_per_nm2": 45.9, "net_bonds_missing_per_nm2": 16.4, "shortest_distances_A": {"bicrystal": {"C–C": 1.47, "C–W": 2.07, "W–W": 2.58}, "bulk": {"C–C": 2.84, "C–W": 2.2, "W–W": 2.84}}}, "its_electrons": {"method": "r²SCAN", "percent_reflected_at_0.15_eV_below_the_Fermi_level_at_it_and_0.15_eV_above": [65, 68, 73], "least_and_most_Bader_charge_e": {"between_the_crystals": {"W": [0.98, 1.58], "C": [-1.54, -0.97]}, "in_the_lower_crystal": {"W": 1.49, "C": -1.49}}}, "structure": {"repeat_in_the_plane_A": [[2.9127, 0.0, 0.0], [0.0, 10.4807, 0.0]], "lower_crystal": {"fills_the_heights_below_A": 2.808, "vectors_A": [[-2.9127, 0.0, 0.0], [0.0, -10.4807, 0.0], [1.4563, 2.4284, 0.6825]], "atoms_A": [["W", 2.221, 8.317, 5.766], ["C", 0.764, 8.743, 7.358]]}, "atoms_between_A": [["W", 2.222, 9.09, 3.035], ["C", 0.764, 4.649, 3.264], ["W", 0.764, 1.033, 3.73], ["C", 2.222, 7.082, 3.939], ["W", 2.22, 3.452, 4.412], ["C", 0.767, 9.522, 4.628], ["W", 0.767, 5.883, 5.074], ["C", 2.22, 1.458, 5.333], ["W", 2.227, 8.327, 5.749], ["C", 0.763, 3.871, 6.002], ["W", 0.764, 0.273, 6.485], ["C", 2.225, 6.31, 6.642], ["W", 2.215, 2.684, 7.175], ["C", 0.777, 8.776, 7.329], ["W", 0.765, 5.1, 7.8], ["C", 2.213, 0.7, 8.09], ["W", 2.249, 7.549, 8.426], ["C", 0.754, 3.137, 8.78], ["W", 0.758, 9.957, 9.229], ["C", 2.223, 5.542, 9.334], ["C", 0.816, 7.946, 9.909], ["W", 2.206, 1.975, 9.951], ["W", 0.772, 4.454, 10.568], ["C", 2.166, 10.326, 10.792], ["W", 2.339, 6.837, 11.06], ["C", 0.739, 2.595, 11.507], ["W", 0.675, 0.592, 12.099], ["C", 2.215, 5.06, 12.211], ["W", 2.017, 8.758, 12.751], ["C", 0.707, 2.656, 12.975], ["W", 0.717, 6.214, 13.406], ["C", 2.146, 0.22, 13.682], ["W", 2.166, 3.817, 14.054], ["C", 0.641, 8.239, 14.276], ["W", 0.696, 1.405, 14.767], ["C", 2.158, 5.831, 14.99], ["W", 2.133, 9.446, 15.459], ["C", 0.699, 3.395, 15.651], ["W", 0.691, 7.022, 16.123], ["C", 2.146, 0.969, 16.358], ["W", 2.151, 4.587, 16.793], ["C", 0.687, 9.021, 17.035], ["W", 0.692, 2.163, 17.492], ["C", 2.148, 6.589, 17.711], ["W", 2.145, 10.216, 18.179], ["C", 0.694, 4.166, 18.393], ["W", 0.691, 7.786, 18.858], ["C", 2.148, 1.736, 19.082], ["W", 2.149, 5.356, 19.534], ["C", 0.69, 9.789, 19.767], ["W", 0.692, 2.931, 20.219], ["C", 2.148, 7.361, 20.446]], "upper_crystal": {"fills_the_heights_above_A": 20.676, "vectors_A": [[2.9127, 0.0, 0.0], [0.0, 10.4807, 0.0], [-1.4563, -2.4284, 0.6825]], "atoms_A": [["W", 0.692, 2.164, 17.491], ["C", 2.148, 1.738, 19.084]]}}, "notes_on_the_results": {"doubts": ["In LAK: a crystal has few channels. "]}, "run_times": ["r²SCAN relaxation between two leads, in our DFT code (94 atoms): 92 s on 32 vCPUs (AMD EPYC).", "r²SCAN transmission in our DFT code (198 atoms): 285 s on one H100.", "PBEsol transmission in our DFT code (198 atoms): 335 s on one H100.", "LAK transmission in our DFT code (198 atoms): 324 s on one H100.", "PBEsol+SOC transmission in our DFT code (198 atoms): 1,539 s on one H100."]}